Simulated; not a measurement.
{"formula": "Mn2Sn3O8", "space_group": "C2/m", "property": "effective masses", "method": {"name": "r²SCAN+U without spin–orbit coupling or phonons, as the bare bands' conductivity masses, averaged over each edge's carriers at 300 K", "program": "The DFT code and BoltzTraP2 26.3.1", "known_error": "We have no test on magnets, whose masses depend strongly on the functional and the U."}, "notes": ["A carrier's mass is the harmonic mean over directions.", "The distance to the next band is the least at one k-point, among the states within 0.1 eV of the edge.", "The moments are held in their order, which a real crystal may have lost at 300 K. Another order, even of nearly the same energy, can halve or double a heavy mass.", "Values are capped at 50 mₑ. A heavier mass is only rough, and the interpolation's noise can make it far too light.", "These masses can depend strongly on the U, and with the same U two codes differed by a quarter in one of our tests. Real carriers in such a crystal may hop as small polarons, which are left out.", "The remaining notes are on the crystal's structure and ground state.", "In our tests on oxides of divalent Mn or Ni, the gap in r²SCAN with a U was mostly too narrow, by up to 1.8 eV.", "r²SCAN+U can choose the wrong magnetic order, or give one to a crystal that really has none."], "caution": "Some of these results are doubtful; see the notes after them.", "values": {"electron_mass_mₑ": 0.31, "electron_masses_by_direction_mₑ": {"along b": 0.29, "at 2° from c": 0.3, "at 2° from the normal to the bc plane": 0.36}, "electron_density_of_states_mass_mₑ": 0.31, "effective_density_of_conduction_states_at_300_K_per_cm3": 4.3e+18, "distance_to_the_next_conduction_band_of_its_spin_eV": 1.98, "hole_mass_mₑ": 2.3, "hole_masses_by_direction_mₑ": {"along b": 0.93, "along a": 4.1, "normal to the ab plane": "over 50"}, "hole_density_of_states_mass_mₑ": 3.8, "effective_density_of_valence_states_at_300_K_per_cm3": 1.9e+20, "distance_to_the_next_valence_band_of_its_spin_eV": 0.7}, "structure": {"cell": {"a": 10.344, "b": 6.214, "c": 5.384, "beta": 102.25}, "sites": [["Mn", "4i", 0.2951, 0, 0.9089], ["Sn", "2a", 0, 0, 0], ["Sn", "4h", 0, 0.257, 0.5], ["O", "4i", 0.1016, 0, 0.3716], ["O", "4i", 0.3953, 0, 0.6162], ["O", "8j", 0.1187, 0.2252, 0.8676]], "relaxed_in": "r²SCAN+U (U = 1.7 eV on Mn)", "starting_structure": "a calculated one from the Alexandria database"}, "ground_state": {"method": "r²SCAN+U", "program": "dft", "energy_above_hull_meV_per_atom": 57, "magnetic_order": "antiferromagnetic"}, "notes_on_the_results": {"notes": ["Holes: 0.93 mₑ along b, 4.06 along a and 12000 normal to the ab plane, with a harmonic mean of 2.26. Their density-of-states mass, with all bands and valleys, is 3.81 mₑ. At the edge's own wavevector, the next band of its spin lies 0.97 eV lower. Among the states within 0.1 eV of the edge, that vertical distance falls to about 0.70 eV.", "The gap of these bands, 1.19 eV, is well under HSE06's, 2.13, so a light band's mass is probably too light.", "The magnetic cell is twice as large as the crystal's primitive cell. That folds the bands, so the next band can be the same one, brought from another wavevector."]}, "run_times": {"this_property": ["r²SCAN+U single point with band energies, 6 runs (26 atoms, 108 k-points, spin-polarised): from 22 s (bands at 36 k-points) to 80 s (bands at 320 k-points) on 16 vCPUs (AMD EPYC), summing to 4.8 min.", "BoltzTraP2, band interpolation and Boltzmann transport (26 atoms, 4 bands, 314 irreducible k-points): 25 s on 4 vCPUs (AMD EPYC).", "Together these used 79 vCPU-minutes."]}}